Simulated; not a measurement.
{"formula": "VRuIrZn", "space_group": "F-43m", "property": "relaxed structure and formation energy", "method": {"name": "r²SCAN", "program": "dft", "known_error": "On alloys and other crystals with few anions or none in our tests, it missed measured formation enthalpies by 0.05 eV per atom and volumes by 1.5% on average. Its competing phases and elements may have used one too. Put on one zero, their energies agreed within 0.13 meV per atom in nine of ten, but about one magnetic run in fifty ended in another state."}, "notes": ["A learned potential took the relaxation's first steps, and DFT finished it. No distortion of lower symmetry was looked for, except any that an order of spins or orbitals brings, so the crystal may be unstable against one.", "The values with spin–orbit coupling rest on a further run, with no atom moved. All the others leave it out.", "The hull is built from a list of measured and predicted phases of these elements, in the same method. Most of those were relaxed by a learned potential and then loosely by DFT, which in a few left the potential's cell as it was.", "In our tests the cohesive energies of 22 transition metals missed by 0.4 eV per atom on average, and a compound carries its elements' errors in proportion.", "The states at the Fermi level are averaged over about 0.1 eV.", "The formation energy is relative to bcc V, hcp Ru, fcc Ir and hcp Zn.", "Our list of phases has no other structure of this formula, so none was compared."], "structure": {"cell": {"a": 5.979}, "sites": [["V", "4a", 0, 0, 0], ["Ru", "4c", 0.25, 0.25, 0.25], ["Ir", "4d", 0.75, 0.75, 0.75], ["Zn", "4b", 0.5, 0.5, 0.5]], "relaxed_in": "r²SCAN", "before_relaxation": {"source": "a calculated one from the Alexandria database", "space_group": "F-43m", "cell": {"a": 6.034}, "sites": [["V", "4a", 0, 0, 0], ["Ru", "4c", 0.25, 0.25, 0.25], ["Ir", "4d", 0.75, 0.75, 0.75], ["Zn", "4b", 0.5, 0.5, 0.5]]}}, "values": {"formation_energy_eV_per_atom": -0.459, "energy_above_hull_meV_per_atom": 0, "cohesive_energy_eV_per_atom": 5.35, "band_gap_eV": 0.0, "states_at_fermi_level_per_eV_per_atom": 0.14, "unenhanced_sommerfeld_coefficient_mJ_per_K2_per_mol_of_atoms": 0.33, "density_g_per_cm3": 12.73, "volume_Å3_per_atom": 13.36, "magnetic_order": "none", "formation_energy_with_spin_orbit_eV_per_atom": -0.453, "band_gap_with_spin_orbit_eV": 0.0, "states_at_fermi_level_with_spin_orbit_per_eV_per_atom": 0.14, "dimensions_of_bonding": 3, "is_polar": false, "nearest_neighbours_Å": {"Ir–Zn": 2.59, "Ru–Zn": 2.59, "V–Ru": 2.59}, "neighbours": {"V": "4 Ru at 2.59 Å, 4 Ir at 2.59 Å and 6 Zn at 2.99 Å", "Ru": "4 V at 2.59 Å, 4 Zn at 2.59 Å and 6 Ir at 2.99 Å", "Ir": "4 Zn at 2.59 Å, 4 V at 2.59 Å and 6 Ru at 2.99 Å", "Zn": "4 Ru at 2.59 Å, 4 Ir at 2.59 Å and 6 V at 2.99 Å"}, "lowest_mixture_of_other_formulas": [{"formula": "V2Ru3Zn", "space_group": "P4/mmm", "share_of_atoms": 0.5, "formation_energy_eV_per_atom": -0.37, "structure_is_from": "OQMD"}, {"formula": "Ir4Zn9", "space_group": "I4/mmm", "share_of_atoms": 0.241, "formation_energy_eV_per_atom": -0.305, "structure_is_from": "our own calculations"}, {"formula": "VIr3", "space_group": "P6_3/mmc", "share_of_atoms": 0.185, "formation_energy_eV_per_atom": -0.554, "structure_is_from": "the Materials Project"}, {"formula": "VIr", "space_group": "Cmmm", "share_of_atoms": 0.074, "formation_energy_eV_per_atom": -0.605, "structure_is_from": "the Materials Project"}], "energy_above_that_mixture_meV_per_atom": -53}, "notes_on_the_results": {"notes": ["The VIr₃ in the mixture lies 19 meV per atom below a measured form, which is in space group Pm-3m (COD 1538096).", "The relaxed crystal is itself among the listed phases, one from Alexandria.", "No lower state came from starting with parallel spins.", "It has no gap, as the valence and conduction bands overlap, by at least 0.68 eV.", "With spin–orbit coupling it has no gap, as the valence and conduction bands overlap by at least 0.71 eV. Without it there is none, as they overlap by at least 0.68 eV. The two overlaps come from different k-points, so a change in them needn't all be the coupling's."]}, "run_times": {"relaxation_and_ground_state": ["The learned potential PET-OMat, first guess at the structure, which DFT may not use (4 atoms): 12 s on 4 vCPUs (Intel Xeon).", "r²SCAN single point, 4 runs (4 atoms): from 5 s (9×9×9 k-mesh, light settings) to 15 s (9×9×9 k-mesh, spin-polarised, light settings) on 4 vCPUs (AMD EPYC), summing to 36 s.", "r²SCAN relaxation, 2 runs (4 atoms): 10 s (9×9×9 k-mesh, 5 steps) and 38 s (16×16×16 k-mesh, 4 steps) on 4 vCPUs (AMD EPYC).", "r²SCAN single point with band energies, 3 runs (4 atoms, 9×9×9 k-mesh): from 8 s (bands at 5 k-points) to 17 s (bands at 413 k-points) on 4 vCPUs (AMD EPYC), summing to 36 s.", "r²SCAN single point with density of states (4 atoms, 14×14×14 k-mesh): 13 s on 4 vCPUs (AMD EPYC).", "r²SCAN+SOC single point with density of states (4 atoms, 14×14×14 k-mesh): 15 s on 16 vCPUs (AMD EPYC).", "r²SCAN+SOC single point with band energies (4 atoms, 14×14×14 k-mesh, bands at 8 k-points): 26 s on 4 vCPUs (AMD EPYC).", "Together these used 15 vCPU-minutes."]}}